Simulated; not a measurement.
{"series": "The ions of M(MeCp)(CO)2, in the gas", "what_changes": "the central atom, M", "about": "These values are gathered from the members' own records, and the series may have further members that aren't given here. A pair of members is compared in the methods that have both. The methods disagree on it if two put it in opposite orders, each by more than any stated margin, and it's otherwise too close to tell if one is within that margin. Signs are counted likewise. A percentage is null where the mean size is within the margin. Agreement between methods doesn't show that they're right.", "quantities": [{"quantity": "the vertical ionisation energy, in eV", "methods_and_checks": ["Single points in PySCF, in a triple-zeta basis with diffuse functions (quadruple zeta for CCSD(T)), on ωB97X-D3(BJ) structures, with a shared spin–orbit shift and, unless the value is vertical, zero-point energy. A member may never have been made. The check that follows covers only the members that are marked as within it. On 24 measured vertical ionisation energies of transition metals' compounds (d⁰ and d¹⁰ halides and oxides, metallocenes and two carbonyls), ωB97M-V is off by a mean of 0.22 eV (2.3%), which passes the limit of 5% that was set beforehand, as do its trends."], "members": [{"member": "Mo(MeCp)(CO)2", "note": "It's within the check. In ωB97M-V, Mo(MeCp)(CO)2⁺ at the neutral's structure is a mixture of spins (⟨S²⟩ is 0.49, against 0.00 for a pure singlet), and no energy is corrected for that.", "ωB97M-V": 6.98, "PBE0-D3(BJ)": 7.06, "r²SCAN-D4": 7.09, "B2GP-PLYP-D3(BJ)": 7.13}, {"member": "Mn(MeCp)(CO)2", "note": "The methods disagree on the spin of Mn(MeCp)(CO)2: the singlet is lower in B2GP-PLYP-D3(BJ), by up to 0.26 eV. The relaxed Mn(MeCp)(CO)2 is taken as the triplet in every method. In the reference determinant of B2GP-PLYP-D3(BJ), Mn(MeCp)(CO)2 is a mixture of spins (⟨S²⟩ is 2.27, against 2.00 for a pure triplet), which makes B2GP-PLYP-D3(BJ) less sure.", "ωB97M-V": 6.77, "PBE0-D3(BJ)": 6.82, "r²SCAN-D4": 7.1, "B2GP-PLYP-D3(BJ)": 7.0}, {"member": "Co(MeCp)(CO)2", "note": "It's within the check. The double hybrid lies 0.86 eV outside the other functionals' range for this value. Either side may be wrong, as where one determinant describes a species badly. In B2GP-PLYP-D3(BJ), Co(MeCp)(CO)2⁺ at the neutral's structure slid away from the electronic state that it started in.", "ωB97M-V": 7.24, "PBE0-D3(BJ)": 7.28, "r²SCAN-D4": 7.43, "B2GP-PLYP-D3(BJ)": 8.29}, {"member": "Rh(MeCp)(CO)2", "ωB97M-V": 7.49, "PBE0-D3(BJ)": 7.47, "r²SCAN-D4": 7.47, "B2GP-PLYP-D3(BJ)": 7.54}, {"member": "Ir(MeCp)(CO)2", "ωB97M-V": 7.54, "PBE0-D3(BJ)": 7.52, "r²SCAN-D4": 7.49, "B2GP-PLYP-D3(BJ)": 7.59}], "agreement": {"margin": 0.05, "all methods": {"on_each_member's_sign": {"agree": 5, "disagree": 0}, "on_each_pair's_order": {"agree": 6, "disagree": 2, "too_close_to_tell": 2}}, "PBE0-D3(BJ) against ωB97M-V": {"on_each_member's_sign": {"agree": 5, "disagree": 0}, "on_each_pair's_order": {"agree": 9, "disagree": 0, "too_close_to_tell": 1}, "mean_difference": 0.026, "mean_absolute_difference_as_percent_of_the_mean_size": 0.6, "mean_absolute_difference_in_changes_between_members_as_percent_of_their_mean_size": 13.2}, "r²SCAN-D4 against ωB97M-V": {"on_each_member's_sign": {"agree": 5, "disagree": 0}, "on_each_pair's_order": {"agree": 7, "disagree": 0, "too_close_to_tell": 3}, "mean_difference": 0.112, "mean_absolute_difference_as_percent_of_the_mean_size": 1.9, "mean_absolute_difference_in_changes_between_members_as_percent_of_their_mean_size": 47.3}, "B2GP-PLYP-D3(BJ) against ωB97M-V": {"on_each_member's_sign": {"agree": 5, "disagree": 0}, "on_each_pair's_order": {"agree": 7, "disagree": 2, "too_close_to_tell": 1}, "mean_difference": 0.306, "mean_absolute_difference_as_percent_of_the_mean_size": 4.2, "mean_absolute_difference_in_changes_between_members_as_percent_of_their_mean_size": 106.3}}}, {"quantity": "the adiabatic ionisation energy, in eV", "methods_and_checks": ["Single points in PySCF, in a triple-zeta basis with diffuse functions (quadruple zeta for CCSD(T)), on ωB97X-D3(BJ) structures, with a shared spin–orbit shift and, unless the value is vertical, zero-point energy. A member may never have been made. Each ion has the lowest form that any start reached. Other isomers weren't searched for, and may lie lower. The check that follows covers only the members that are marked as within it. On 23 measured adiabatic ionisation energies of transition metals' compounds (small oxides, carbonyls, Cp compounds and three monofluorides), ωB97M-V is off by a mean of 0.22 eV (2.9%), which passes the limit of 5% that was set beforehand, as do its trends."], "members": [{"member": "Mo(MeCp)(CO)2", "note": "It's within the check. The singlet of Mo(MeCp)(CO)2⁺ lies too close to its triplet to be sure of its spin.", "ωB97M-V": 6.68, "PBE0-D3(BJ)": 6.81, "r²SCAN-D4": 6.9, "B2GP-PLYP-D3(BJ)": 6.93}, {"member": "Mn(MeCp)(CO)2", "note": "It's within the check. The methods disagree on the spin of Mn(MeCp)(CO)2: the singlet is lower in B2GP-PLYP-D3(BJ), by up to 0.26 eV. The relaxed Mn(MeCp)(CO)2 is taken as the triplet in every method. In the reference determinant of B2GP-PLYP-D3(BJ), Mn(MeCp)(CO)2 is a mixture of spins (⟨S²⟩ is 2.27, against 2.00 for a pure triplet), which makes B2GP-PLYP-D3(BJ) less sure.", "ωB97M-V": 6.45, "PBE0-D3(BJ)": 6.62, "r²SCAN-D4": 7.01, "B2GP-PLYP-D3(BJ)": 6.85}, {"member": "Co(MeCp)(CO)2", "note": "It's within the check. The double hybrid lies 0.83 eV outside the other functionals' range for this value. Either side may be wrong, as where one determinant describes a species badly. In the reference determinant of B2GP-PLYP-D3(BJ), Co(MeCp)(CO)2⁺ is a mixture of spins (⟨S²⟩ is 0.93, against 0.75 for a pure doublet), which makes B2GP-PLYP-D3(BJ) less sure.", "ωB97M-V": 6.72, "PBE0-D3(BJ)": 6.87, "r²SCAN-D4": 7.17, "B2GP-PLYP-D3(BJ)": 8.0}, {"member": "Rh(MeCp)(CO)2", "ωB97M-V": 7.1, "PBE0-D3(BJ)": 7.17, "r²SCAN-D4": 7.24, "B2GP-PLYP-D3(BJ)": 7.34}, {"member": "Ir(MeCp)(CO)2", "ωB97M-V": 7.17, "PBE0-D3(BJ)": 7.23, "r²SCAN-D4": 7.26, "B2GP-PLYP-D3(BJ)": 7.36}], "agreement": {"margin": 0.05, "all methods": {"on_each_member's_sign": {"agree": 5, "disagree": 0}, "on_each_pair's_order": {"agree": 5, "disagree": 3, "too_close_to_tell": 2}}, "PBE0-D3(BJ) against ωB97M-V": {"on_each_member's_sign": {"agree": 5, "disagree": 0}, "on_each_pair's_order": {"agree": 9, "disagree": 0, "too_close_to_tell": 1}, "mean_difference": 0.116, "mean_absolute_difference_as_percent_of_the_mean_size": 1.7, "mean_absolute_difference_in_changes_between_members_as_percent_of_their_mean_size": 16.1}, "r²SCAN-D4 against ωB97M-V": {"on_each_member's_sign": {"agree": 5, "disagree": 0}, "on_each_pair's_order": {"agree": 7, "disagree": 1, "too_close_to_tell": 2}, "mean_difference": 0.292, "mean_absolute_difference_as_percent_of_the_mean_size": 4.3, "mean_absolute_difference_in_changes_between_members_as_percent_of_their_mean_size": 67.2}, "B2GP-PLYP-D3(BJ) against ωB97M-V": {"on_each_member's_sign": {"agree": 5, "disagree": 0}, "on_each_pair's_order": {"agree": 6, "disagree": 2, "too_close_to_tell": 2}, "mean_difference": 0.472, "mean_absolute_difference_as_percent_of_the_mean_size": 6.9, "mean_absolute_difference_in_changes_between_members_as_percent_of_their_mean_size": 125.8}}}, {"quantity": "the adiabatic electron affinity, in eV", "methods_and_checks": ["Single points in PySCF, in a triple-zeta basis with diffuse functions (quadruple zeta for CCSD(T)), on ωB97X-D3(BJ) structures, with a shared spin–orbit shift and, unless the value is vertical, zero-point energy. A member may never have been made. Each ion has the lowest form that any start reached. Other isomers weren't searched for, and may lie lower. The check that follows covers only the members that are marked as within it. On 36 measured adiabatic electron affinities of transition metals' compounds (mostly oxides and carbonyls, with only two halides), ωB97M-V is off by a mean of 0.20 eV (9.8%), which passes the limit of 12% that was set beforehand, as do its trends."], "members": [{"member": "Mo(MeCp)(CO)2", "note": "It's within the check. ", "ωB97M-V": 1.43, "PBE0-D3(BJ)": 1.56, "r²SCAN-D4": 1.62, "B2GP-PLYP-D3(BJ)": 1.85}, {"member": "Mn(MeCp)(CO)2", "note": "The methods disagree on the spin of Mn(MeCp)(CO)2: the singlet is lower in B2GP-PLYP-D3(BJ), by up to 0.26 eV. The relaxed Mn(MeCp)(CO)2 is taken as the triplet in every method. In the reference determinant of B2GP-PLYP-D3(BJ), Mn(MeCp)(CO)2 is a mixture of spins (⟨S²⟩ is 2.27, against 2.00 for a pure triplet), which makes B2GP-PLYP-D3(BJ) less sure. Its own record has more doubts.", "ωB97M-V": 1.17, "PBE0-D3(BJ)": 1.28, "r²SCAN-D4": 1.57, "B2GP-PLYP-D3(BJ)": 0.93}, {"member": "Co(MeCp)(CO)2", "note": "The double hybrid lies 1.93 eV outside the other functionals' range for this value. Either side may be wrong, as where one determinant describes a species badly. In ωB97M-V, Co(MeCp)(CO)2⁻ is a mixture of spins (⟨S²⟩ is 1.04, against 0.75 for a pure doublet), and no energy is corrected for that.", "ωB97M-V": 0.5, "PBE0-D3(BJ)": 0.59, "r²SCAN-D4": 0.6, "B2GP-PLYP-D3(BJ)": -1.43}, {"member": "Rh(MeCp)(CO)2", "ωB97M-V": 0.43, "PBE0-D3(BJ)": 0.54, "r²SCAN-D4": 0.75, "B2GP-PLYP-D3(BJ)": 0.61}, {"member": "Ir(MeCp)(CO)2", "ωB97M-V": 0.07, "PBE0-D3(BJ)": 0.23, "r²SCAN-D4": 0.45, "B2GP-PLYP-D3(BJ)": 0.31}], "agreement": {"margin": 0.05, "all methods": {"on_each_member's_sign": {"agree": 4, "disagree": 1}, "on_each_pair's_order": {"agree": 7, "disagree": 2, "too_close_to_tell": 1}}, "PBE0-D3(BJ) against ωB97M-V": {"on_each_member's_sign": {"agree": 5, "disagree": 0}, "on_each_pair's_order": {"agree": 9, "disagree": 0, "too_close_to_tell": 1}, "mean_difference": 0.12, "mean_absolute_difference_as_percent_of_the_mean_size": 16.7, "mean_absolute_difference_in_changes_between_members_as_percent_of_their_mean_size": 4.6}, "r²SCAN-D4 against ωB97M-V": {"on_each_member's_sign": {"agree": 5, "disagree": 0}, "on_each_pair's_order": {"agree": 8, "disagree": 1, "too_close_to_tell": 1}, "mean_difference": 0.278, "mean_absolute_difference_as_percent_of_the_mean_size": 38.6, "mean_absolute_difference_in_changes_between_members_as_percent_of_their_mean_size": 22.8}, "B2GP-PLYP-D3(BJ) against ωB97M-V": {"on_each_member's_sign": {"agree": 4, "disagree": 1}, "on_each_pair's_order": {"agree": 8, "disagree": 2}, "mean_difference": -0.266, "mean_absolute_difference_as_percent_of_the_mean_size": 83.6, "mean_absolute_difference_in_changes_between_members_as_percent_of_their_mean_size": 149.7}}}, {"quantity": "the peak of the total cross section for ionisation by electrons, in Å²", "methods_and_checks": ["The binary-encounter-Bethe (BEB) model, on PySCF's Hartree–Fock orbitals with its threshold moved to DFT's ionisation energy, or on G₀W₀'s levels from ωB97X-D3(BJ). Both have core potentials beyond Ne. On 1 measured peak cross section of a transition metal's compound, BEB on Hartree–Fock's levels is off by 0.30 Å² (2.0%), but that is too few to judge."], "members": [{"member": "Mo(MeCp)(CO)2", "BEB on Hartree–Fock's levels": 23.7, "BEB on G₀W₀'s levels": 27.8}, {"member": "Mn(MeCp)(CO)2", "note": "The methods disagree on the spin of Mn(MeCp)(CO)2: the singlet is lower in B2GP-PLYP-D3(BJ), by up to 0.26 eV. The relaxed Mn(MeCp)(CO)2 is taken as the triplet in every method. In the reference determinant of B2GP-PLYP-D3(BJ), Mn(MeCp)(CO)2 is a mixture of spins (⟨S²⟩ is 2.27, against 2.00 for a pure triplet), which makes B2GP-PLYP-D3(BJ) less sure.", "BEB on Hartree–Fock's levels": 21.1, "BEB on G₀W₀'s levels": 25.1}, {"member": "Co(MeCp)(CO)2", "BEB on Hartree–Fock's levels": 20.4, "BEB on G₀W₀'s levels": 24.4}, {"member": "Rh(MeCp)(CO)2", "BEB on Hartree–Fock's levels": 22.8, "BEB on G₀W₀'s levels": 27.1}, {"member": "Ir(MeCp)(CO)2", "BEB on Hartree–Fock's levels": 23.1, "BEB on G₀W₀'s levels": 27.4}], "agreement": {"BEB on G₀W₀'s levels against BEB on Hartree–Fock's levels": {"on_each_member's_sign": {"agree": 5, "disagree": 0}, "on_each_pair's_order": {"agree": 10, "disagree": 0}, "mean_difference": 4.14, "mean_absolute_difference_as_percent_of_the_mean_size": 18.6, "mean_absolute_difference_in_changes_between_members_as_percent_of_their_mean_size": 10.5}}}, {"quantity": "the mean static electronic polarisability, in Å³", "methods_and_checks": ["ωB97M-V without its VV10 term, in PySCF, with all electrons in x2c-TZVPPall and diffuse functions. The polarisability is the electronic part alone, from the dipole in small static fields. The check that follows covers only the members that are marked as within it. On 16 measured polarisabilities (of hydrides, halides, three metallocenes and OsO4), ωB97M-V is off by a mean of 0.31 Å³ (3.6%), which passes the limit of 6% that was set beforehand, as do its trends."], "members": [{"member": "Mo(MeCp)(CO)2", "ωB97M-V": 20.4}, {"member": "Mn(MeCp)(CO)2", "note": "The methods disagree on the spin of Mn(MeCp)(CO)2: the singlet is lower in B2GP-PLYP-D3(BJ), by up to 0.26 eV. The relaxed Mn(MeCp)(CO)2 is taken as the triplet in every method. In the reference determinant of B2GP-PLYP-D3(BJ), Mn(MeCp)(CO)2 is a mixture of spins (⟨S²⟩ is 2.27, against 2.00 for a pure triplet), which makes B2GP-PLYP-D3(BJ) less sure.", "ωB97M-V": 19.0}, {"member": "Co(MeCp)(CO)2", "ωB97M-V": 17.9}, {"member": "Rh(MeCp)(CO)2", "ωB97M-V": 19.2}, {"member": "Ir(MeCp)(CO)2", "ωB97M-V": 19.2}]}]}